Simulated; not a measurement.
{"formula": "VRh3Ga2", "space_group": "P4/mmm", "property": "magnetic ground state among collinear orders", "method": {"name": "r²SCAN", "program": "dft", "known_error": "On metals of V to Ni other than oxides and halides in our tests, it told rightly whether a magnet has a net moment or is an antiferromagnet in 82 of 96, made strong magnets' net moments 14% too large on average, and gave moments to 13 of 22 that have no magnetic order. Its competing phases and elements may have used any of our builds. Put on one zero, their energies agreed within 0.13 meV per atom in nine of ten, but about one magnetic run in fifty ended in another state."}, "notes": ["The moments are spins alone, and a site's is that within a sphere whose radius is about 0.4 of its atom's shortest bond.", "Plain r²SCAN's moments in the antiferromagnetic metals that we tested were about right where the measured ones are large, but 1 to 2 μB too high where those are about 2 μB or less. Plain r²SCAN also gives moments, small or large, to many metals that have no magnetic order."], "caution": "Some of these results are doubtful; see the notes after them.", "values": {"magnetic_order": "antiferromagnetic", "kind_of_order_is_decided_in_this_method": true, "net_moment_μB_per_formula_unit": 0.0, "site_moments_μB": {"V": [1.08, -1.08]}, "list_of_orders": [{"order": "the ground state's order (spins opposed in half of the V–V pairs at 2.87 Å and all at 9.86 Å)", "energy_meV_per_magnetic_atom": -11.0}, {"order": "spins opposed in half of the V–V pairs at 2.87 Å and none at 9.86 Å", "energy_meV_per_magnetic_atom": -10.6}, {"order": "spins opposed in none of the V–V pairs at 2.87 Å and all at 9.86 Å", "energy_meV_per_magnetic_atom": -10.1}, {"order": "spins opposed in half of the V–V pairs at 2.87 Å and half at 9.86 Å", "energy_meV_per_magnetic_atom": -9.8}, {"order": "parallel spins", "energy_meV_per_magnetic_atom": 0}, {"order": "spins opposed in all of the V–V pairs at 2.87 Å and all at 9.86 Å", "energy_meV_per_magnetic_atom": 34}]}, "structure": {"cell": {"a": 2.871, "c": 9.874}, "sites": [["V", "1a", 0, 0, 0], ["Rh", "1d", 0.5, 0.5, 0.5], ["Rh", "2h", 0.5, 0.5, 0.1756], ["Ga", "2g", 0, 0, 0.3368]], "relaxed_in": "r²SCAN", "starting_structure": "a calculated one from the Alexandria database"}, "ground_state": {"method": "r²SCAN", "program": "dft", "energy_above_hull_meV_per_atom": 27}, "notes_on_the_results": {"notes": ["By their coarse meshes of k-points, the list's energies can be several meV off.", "Spins are opposed in half of the V–V pairs at 2.87 Å and in half at 4.06 Å. The spins form (112) layers 1.9 Å apart, two up and two down.", "This is the lowest state found from 12 collinear starts. The list's distances and energies, per V, are from rougher runs with fewer k-points, on the structure relaxed from parallel spins. With the two compared states relaxed and with the full k-points, this state lies 24 meV per V below parallel spins. The list leaves out further states, from −5.8 up.", "By our own fit to the orders' energies, the couplings compete. So a non-collinear order, which this search leaves out, may be lower.", "In its magnetic order, a distortion shifts atoms by up to 0.05 Å, which is averaged out in the structure that is given."]}}